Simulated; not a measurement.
{"formula": "CaB2O4", "space_group": "Pccn", "property": "spin–orbit splittings at the band edges", "method": {"name": "r²SCAN with spin–orbit coupling", "program": "dft", "known_error": "In our tests on 11 semiconductors with no atom heavier than tellurium, r²SCAN's split-off energies were typically 5% under the measured ones (in Carrier and Wei, arXiv:cond-mat/0403409), while its gaps are usually too narrow, and its spin splittings have had only one test against measurement (Sakano et al., arXiv:1205.3005)."}, "notes": ["The bands, and so the gap, were made self-consistent with spin–orbit coupling, with no atom moved.", "The crystal has an inversion, which with time reversal keeps every level twofold, so no band's spins are split.", "Coordinates of k are in the reciprocal axes of the conventional cell.", "The remaining notes are on the crystal's structure and ground state.", "The gap in r²SCAN is typically 20 to 30% too narrow, by our tests."], "structure": {"cell": {"a": 8.362, "b": 13.824, "c": 5.008}, "sites": [["Ca", "8e", 0.1159, 0.1435, 0.1217], ["B", "8e", 0.0363, 0.6375, 0.8739], ["B", "8e", 0.2455, 0.5502, 0.1282], ["O", "8e", 0.1005, 0.6093, 0.1127], ["O", "8e", 0.1054, 0.1861, 0.6298], ["O", "8e", 0.1111, 0.6134, 0.6404], ["O", "8e", 0.2416, 0.0091, 0.878]], "relaxed_in": "r²SCAN", "starting_structure": "a measured one from the Crystallography Open Database"}, "values": {"r²SCAN_gap_without_the_coupling_eV": 6.69, "r²SCAN_gap_with_the_coupling_eV": 6.69, "valence_top_at": "near k = (0, 0, 0.39)", "conduction_bottom_at": "Γ", "valence_spin_splitting_meV": 0, "valence_spin_splitting_coefficient_α_eV_Å": 0, "conduction_spin_splitting_meV": 0, "conduction_spin_splitting_coefficient_α_eV_Å": 0}, "ground_state": {"method": "r²SCAN", "program": "dft", "energy_above_hull_meV_per_atom": 0, "magnetic_order": "none"}, "notes_on_the_results": {"notes": ["Without the coupling, neither edge is a threefold level that lies clear of the other bands, so no split-off energy is given."]}, "run_times": {"this_property": ["r²SCAN+SOC single point with band energies (56 atoms, 24 k-points, with a search for the band edges): 68 min on 16 vCPUs (AMD EPYC)."]}}